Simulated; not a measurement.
{"formula": "Rb4SmTm3Se8", "space_group": "R-3m", "property": "refractive index and optical absorption", "method": {"name": "r²SCAN+rVV10 by independent particles, moved to HSE06's gap, without excitons, local fields, phonons or spin–orbit coupling", "program": "our DFT code", "known_error": "We have no test with 4f electrons held in the core, and in our tests on 54 other crystals with direct gaps over 1.2 eV, it missed the refractive index measured below the gap by 3% on average."}, "notes": ["The 4f electrons of Sm and Tm are held in the core, so every transition from or to them is missing, and the real crystal can absorb light below these onsets.", "The onsets share the error of HSE06's gap. In our tests on six semiconductors with 4f electrons in the core, HSE06's gap was narrower than the measured one, mostly an edge of absorption, by 0.35 eV on average and by up to 0.6.", "The remaining notes are on the crystal's structure and ground state.", "Sm and Tm are calculated as trivalent, with their 4f electrons held in the core, so those moments and levels are left out. Their PAW files are pslibrary's, regenerated with an added f projector that was set by agreement with VASP.", "Sm's empty 4f level may really lie below the conduction band, and narrow the gap. Tm's empty 4f level may really lie below the conduction band, and narrow the gap.", "The gap in r²SCAN+rVV10 is usually too narrow, unless a real 4f level lies inside it."], "structure": {"cell": {"a": 8.341, "c": 23.673}, "sites": [["Rb", "3a", 0, 0, 0], ["Rb", "9e", 0.5, 0, 0], ["Sm", "3b", 0, 0, 0.5], ["Tm", "9d", 0.5, 0, 0.5], ["Se", "6c", 0, 0, 0.2313], ["Se", "18h", 0.1629, 0.8371, 0.101]], "relaxed_in": "r²SCAN+rVV10", "starting_structure": "a calculated one from the Alexandria database"}, "values": {"refractive_index_at_long_wavelengths": 2.27, "electronic_permittivity": 5.16, "refractive_index_at_589_nm": 2.41, "refractive_index_at_589_nm_by_polarisation": {"across c": 2.46, "along c": 2.31}, "birefringence_at_long_wavelengths": 0.104, "birefringence_at_589_nm": 0.145, "abbe_number": null, "onset_of_direct_absorption_at_1_per_μm_eV": 3.44, "onset_above_band_gap_eV": 0.73, "onset_of_direct_absorption_at_10_per_μm_eV": 3.56, "direct_absorption_at_589_nm_per_μm": 0, "efficiency_of_an_ideal_solar_cell_0.5_μm_thick_by_direct_absorption_percent": 2.1}, "ground_state": {"method": "r²SCAN+rVV10", "program": "our DFT code", "energy_above_hull_meV_per_atom": 4, "magnetic_order_without_4f_moments": "none"}, "notes_on_the_results": {"notes": ["Every transition is moved up by 0.47 eV, which makes the least direct gap 2.71 eV, as in HSE06. That is also its band gap. The calculated cell is nearly 4 copies of a smaller one, whose bands it folds together, so the least direct gap here may be an indirect gap of that smaller cell.", "The transition across r²SCAN+rVV10's least direct gap, at Γ in this cell's folded zone, is weak: its Kane energy 2|p|²/m is 0.03 eV, as a mean over polarisations (0.04 across c and 0.00 along c). Several states lie at each end, and the Kane energy is summed over those at one end. The first transition at that point whose mean Kane energy is 1 eV or more lies 0.75 eV higher.", "Direct absorption that is under 1 per μm, but can still matter in a thick piece, begins at the least direct gap of 2.71 eV.", "The polarisations' onsets lie close together: their spread, from where one reaches 1 per μm to where all do, is 0.05 eV.", "Up to 10 eV, the mean ε₂, smoothed by 0.1 eV, has peaks of 8.7 at 4.1 eV, 8.0 at 6.5 eV and 7.7 at 7.3 eV.", "The mean index rises by 0.1258 from 656 to 486 nm, for an Abbe number of 11.2, which doesn't count, since the crystal absorbs at or near those wavelengths.", "Sunlight (AM1.5G) offers 3.9 mA/cm² above the band gap of 2.71 eV, of which a film 500 nm thick on a mirror, with no reflection at its front, absorbs 1.0. With only the radiative loss of a perfect absorber with that gap, a film's efficiency would be 2.1%."]}, "run_times": {"this_property": ["Our DFT code, HSE06 single point with band energies (16 atoms, 25 k-points, bands at 2 k-points): 4.1 min on 16 vCPUs (Intel Xeon).", "Our DFT code, r²SCAN+rVV10 single point with independent-particle optics (16 atoms, 50 k-points, 208 bands, k·p interpolation between the k-points): 3.1 min on 4 vCPUs (Intel Xeon).", "Our DFT code, r²SCAN+rVV10 single point with independent-particle optics (16 atoms, 50 k-points, 1 k-point for the optics, 51 empty bands): 77 s on 4 vCPUs (Intel Xeon).", "Together these used 84 vCPU-minutes."]}}